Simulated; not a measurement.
{"formula": "GdTi6Sn4", "space_group": "R-3m", "property": "Bader charges", "method": {"name": "r²SCAN, with Bader's analysis of the density", "program": "our DFT code", "known_error": "In our tests on over 100 crystals, our DFT code's and VASP's mean charges of an element differed by 0.01 e in the median, and by about 0.3 e at most, in perchlorates, where our DFT code's match a calculation with all the electrons."}, "notes": ["Sites are numbered by element in the order of the structure's list, and are given only where an element's atoms differ by 0.05 e or more.", "A Bader charge is not an oxidation state: in a salt it's usually smaller, and in an alloy it also counts how the atoms share the space.", "Our own script averages the atoms' charges, and gives any maximum of the density on a bond between two like atoms of a non-metal or metalloid to those atoms.", "Electrons between the atoms, as in an electride, count as an atom's unless the density has a maximum there.", "The values leave out spin–orbit coupling.", "The remaining notes are on the crystal's structure and ground state.", "r²SCAN can give a metal moments that are too large, or that the real one lacks, and can choose the wrong order."], "caution": "The crystal's structure or ground state is in some doubt; see the notes after the results.", "structure": {"cell": {"a": 5.816, "c": 22.916}, "sites": [["Gd", "3a", 0, 0, 0], ["Ti", "18h", 0.1606, 0.8394, 0.4379], ["Sn", "6c", 0, 0, 0.1292], ["Sn", "6c", 0, 0, 0.3319]], "relaxed_in": "r²SCAN", "starting_structure": "a calculated one from the Open Quantum Materials Database"}, "values": {"mean_charges_e": {"Gd": 1.4, "Ti": 0.83, "Sn": -1.6}, "charges_of_unlike_sites_e": {"Sn1": -1.81, "Sn2": -1.38}, "mean_basin_volumes_Å3": {"Gd": 18.8, "Ti": 14.1, "Sn": 30.1}}, "ground_state": {"method": "r²SCAN", "program": "our DFT code", "energy_above_hull_meV_per_atom": 0, "magnetic_order": "ferrimagnetic", "kind_of_order_is_decided_in_this_method": false}, "notes_on_the_results": {"notes": ["The remaining notes are on the crystal's structure and ground state.", "The magnetic order is undecided, since the lowest states are too close to rank with confidence.", "A further run with spin–orbit coupling ended with markedly other moments than the ground state's, which may or may not be the coupling's doing."]}, "run_times": {"this_property": ["Our DFT code, r²SCAN single point with Bader charges (11 atoms, 784 k-points, spin-polarised): 53 s on 16 vCPUs (AMD EPYC)."]}}